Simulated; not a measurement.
{"formula": "PdAu5In2", "space_group": "Pbam", "property": "plasma frequency and Fermi velocity", "method": {"name": "r²SCAN", "program": "The DFT code and BoltzTraP2 26.3.1", "known_error": "In our tests on 28 metals, its plasma frequencies missed the measured ones by 13% in the median and were mostly too high, most of all in the magnets Fe and FeSn, at 1.7 and 2.6 times the measured."}, "notes": ["BoltzTraP2 interpolated the bands from 6128 irreducible k-points. The sums over the Fermi surface are at 300 K, without spin–orbit coupling. The plasma frequency is Drude's, unscreened. All electrons are taken to have one mean free path λ, which isn't calculated. Correlations that make electrons heavier are left out."], "values": {"plasma_frequency_eV": 6.75, "rms_fermi_velocity_1e5_m_per_s": 9.44, "resistivity_times_mean_free_path_1e-16_ohm_m2": 10.6, "lowest_plasma_frequency_eV": 6.73, "highest_plasma_frequency_eV": 6.79, "resistivity_times_mean_free_path_along_best_axis_1e-16_ohm_m2": 10.5, "resistivity_times_mean_free_path_along_worst_axis_1e-16_ohm_m2": 10.6}, "structure": {"cell": {"a": 5.894, "b": 11.816, "c": 4.122}, "sites": [["Pd", "2a", 0, 0, 0], ["Au", "2c", 0, 0.5, 0], ["Au", "4g", 0.0067, 0.2511, 0], ["Au", "4h", 0.2476, 0.627, 0.5], ["In", "4h", 0.236, 0.8811, 0.5]], "relaxed_in": "r²SCAN", "starting_structure": "a calculated one from the Alexandria database"}, "ground_state": {"method": "r²SCAN", "program": "dft", "energy_above_hull_meV_per_atom": 15, "magnetic_order": "none"}, "notes_on_the_results": {"notes": ["The plasma frequency is 6.79 eV along c, 6.73 along b and 6.73 along a, with a root mean square of 6.75. On their own k-mesh, these sums have 0.35 states per eV and atom at the Fermi level.", "The resistivity times λ is 10.5 × 10⁻¹⁶ Ω m² along a, 10.6 along c and 10.6 along b, with a harmonic mean of 10.6."]}, "run_times": {"this_property": ["r²SCAN single point with band energies, 21 runs (16 atoms, 180 k-points): from 10 s (bands at 56 k-points) to 3.0 min (bands at 766 k-points) on 16 vCPUs, summing to 28 min.", "BoltzTraP2, band interpolation and Boltzmann transport, 5 runs (16 atoms, 8 bands): from 13 s (56 irreducible k-points) to 45 s (2,208 irreducible k-points) on 4 vCPUs (AMD EPYC), summing to 1.8 min.", "BoltzTraP2, band interpolation and Boltzmann transport (16 atoms, 8 bands, 6,128 irreducible k-points): 2.1 min on 32 vCPUs (Intel Xeon).", "Together these used 8.6 vCPU-hours."]}}